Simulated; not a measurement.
{"formula": "Hf3V2Al6", "space_group": "Pmmn", "property": "altermagnetism and spin splitting", "method": {"name": "r²SCAN", "program": "The DFT code and BoltzTraP2 26.3.1", "known_error": "Its classing of a given order agreed with a second analysis for all 137 antiferromagnets in our tests, and r²SCAN overstated the largest splitting by 40% in the one metal that we set against photoemission (Yang et al., arXiv:2405.12575)."}, "notes": ["The remaining notes are on the crystal's structure and ground state.", "r²SCAN can give a metal moments that are too large, or that the real one lacks, and can choose the wrong order."], "values": {"is_altermagnet": true, "largest_spin_moment_within_a_sphere_μB": 1.46, "wave_type": "d", "mean_splitting_in_the_top_1_eV_of_filled_states_eV": 0.039, "mean_splitting_in_the_bottom_1_eV_of_empty_states_eV": 0.064, "largest_splitting_in_those_filled_states_eV": 0.261, "largest_spin_polarisation_of_a_current_percent": 9, "is_clearly_below_other_sorts_of_order": null, "best_other_order_less_best_altermagnet_meV_per_magnetic_atom": 11}, "structure": {"origin_choice": 2, "cell": {"a": 5.421, "b": 8.936, "c": 7.812}, "sites": [["Hf", "2a", 0.25, 0.25, 0.2156], ["Hf", "4e", 0.25, 0.5329, 0.6546], ["V", "4c", 0, 0, 0], ["Al", "2a", 0.25, 0.25, 0.8583], ["Al", "2b", 0.25, 0.75, 0.9474], ["Al", "4e", 0.25, 0.5635, 0.2721], ["Al", "4f", 0.0104, 0.25, 0.5399]], "relaxed_in": "r²SCAN", "starting_structure": "a guess, made by putting other elements into another crystal's structure, and relaxing or resizing it with learned potentials"}, "ground_state": {"method": "r²SCAN", "program": "dft", "energy_above_hull_meV_per_atom": 69, "magnetic_order": "antiferromagnetic"}, "notes_on_the_results": {"notes": ["In the calculated order, spins are opposed in all of the V–V pairs at 2.71 Å. The real crystal's pattern can be another.", "It is an altermagnet, of d-wave type. No translation or inversion takes one spin's atoms to the other's, but a twofold rotation does. So the two spins' bands are split, with a sign that changes across two surfaces through Γ. Of the orders that were searched, the best that isn't an altermagnet lies 11 meV per V higher. That compares the best order of each sort on the structure and k-points of the search's rougher runs, and so leaves out what each gains by relaxing. The two oppose about the same shares of the near pairs of spins, so a list of orders by those shares may show them as one. An order that alternates from cell to cell is no altermagnet. For each of the 7 distinct ways to double the cell, the one that is most like this order was also run, with no atom moved from this order's own relaxed structure. The lowest of those, which alternates across the (001) planes, lies 11 meV per V higher. The energy that is given for the best other order counts the lowest of the doubled cells too.", "The splittings leave out spin–orbit coupling, and are between each band and the same band of the other spin at its k-point. A mean splitting is over a mesh of 251 k-points that is skewed to keep off the planes where symmetry allows no splitting. The largest splitting found in the top 1 eV of the filled states is 0.26 eV, between −0.28 and −0.02 eV from the Fermi level, at a point near k = (0.37, 0.2, 0.12). Bands are paired in order of energy, which understates a splitting where they cross. By BoltzTraP2, at 300 K and with one relaxation time for both spins, a current is polarised by up to 9%, one way roughly along [3 0 1] and the other way roughly along [3 0 −1]. Here k is in the reciprocal axes of the conventional cell."]}, "run_times": {"this_property": ["r²SCAN single point with band energies (22 atoms, 240 k-points, bands at 125 k-points, spin-polarised): 49 s on 16 vCPUs (AMD EPYC).", "BoltzTraP2, band interpolation and Boltzmann transport for one spin (22 atoms, 10 bands, 165 irreducible k-points): 2 s on 16 vCPUs (AMD EPYC).", "r²SCAN single point, 12 runs (spin-polarised): from 43 s (22 atoms, 128 k-points) to 3.4 min (44 atoms, 64 k-points) on 16 vCPUs, summing to 20 min.", "Together these used 5.6 vCPU-hours."]}}